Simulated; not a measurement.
{"formula": "La2MnGaO6", "space_group": "P2_1/c", "property": "surface energy and band edges", "of": {"face": "(1 0 -1)", "termination": "2 O, with O at 0.80 Å beneath it as cut"}, "method": {"name": "r²SCAN+U (U = 1.7 eV on Mn) on a slab", "program": "dft"}, "notes": ["The cut breaks 13.6 La–O (2.38 to 2.64 Å), 4.5 Ga–O (2.01 Å) and 4.5 Mn–O (1.93 Å) bonds per nm², for the two new faces together.", "In the slab, the orbitals that have a U started from the crystal's own filling. The free atoms were slightly shaken. The outer ions' other fillings weren't searched, and one may lie lower.", "The slab is bare and stoichiometric. A learned potential (PET-OMat) chose its cut and starting positions, from which r²SCAN+U relaxed it.", "The remaining notes are on the crystal's structure and ground state.", "In our tests on oxides, the gap in r²SCAN with a U missed measured ones by 0.5 eV on average, and was about as often too wide as too narrow.", "r²SCAN+U can choose the wrong magnetic order, or give one to a crystal that really has none."], "caution": "Some of these results are doubtful; see the notes after them.", "structure": {"cell": {"a": 5.471, "b": 5.462, "c": 9.683, "beta": 123.35}, "sites": [["La", "4e", 0.2407, 0.0257, 0.7483], ["Mn", "2a", 0, 0, 0], ["Ga", "2d", 0.5, 0, 0.5], ["O", "4e", 0.1763, 0.2247, 0.4603], ["O", "4e", 0.2319, 0.717, 0.4582], ["O", "4e", 0.3406, 0.0111, 0.2659]], "relaxed_in": "r²SCAN+U (U = 1.7 eV on Mn)", "starting_structure": "a calculated one from the Materials Project", "slab": {"atoms": 40, "thickness_A": 10.9, "surface_cell": {"a": 5.46, "b": 8.09, "gamma": 90.0}}}, "values": {"surface_energy_J_per_m2": null, "ionisation_energy_eV": null, "electron_affinity_eV": null}, "ground_state": {"method": "r²SCAN+U", "program": "dft", "energy_above_hull_meV_per_atom": 15, "magnetic_order": "ferromagnetic"}, "notes_on_the_results": {"notes": ["The slab, or the cell that it's set against, may not have kept the crystal's state of spins and orbitals. More than 3.5 Å below the face, neighbouring atoms move 0.9 Å against each other as the slab relaxes, so it may no longer be a piece of this crystal. So its figures are unreliable, and none is given as a value.", "The remaining notes are on the crystal's structure and ground state.", "The gap depends on the magnetic order: on the k-points of the final runs in r²SCAN+U, an order with opposed spins at +1.0 meV per Mn has a gap about 0.4 eV wider than the given order's."], "on_the_method": {"known_error": "None applies, since it gives no value."}}, "run_times": {"this_property": ["The learned potential PET-OMat, first guess at the structure, which DFT may not use (20 atoms): 11 s on 4 vCPUs (AMD EPYC).", "The learned potential PET-OMat, screening and relaxations of candidate slabs, 3 runs (at most 96 atoms): from 76 s (1 face) to 4.2 min (14 faces) on 16 vCPUs, summing to 7.4 min.", "r²SCAN+U relaxation in a fixed cell, 7 runs (spin-polarised): from 30 s (20 atoms, 54 k-points, 5 steps) to 3.9 min (80 atoms, 6 k-points, cell with vacuum, 8 steps) on 16 vCPUs (AMD EPYC), summing to 10 min.", "r²SCAN+U single point (20 atoms, 54 k-points, spin-polarised): 49 s on 4 vCPUs (AMD EPYC).", "r²SCAN+U single point, 7 runs (spin-polarised): from 10 s (20 atoms, 60 k-points) to 82 s (80 atoms, 6 k-points, cell with vacuum) on 16 vCPUs, summing to 4.6 min.", "r²SCAN+U single point with band energies (60 atoms, 12 k-points, bands at 29 k-points, spin-polarised, cell with vacuum): 3.8 min on 16 vCPUs (AMD EPYC).", "r²SCAN+U single point with band energies (20 atoms, 32 k-points, bands at 1 k-point, spin-polarised): 25 s on 4 vCPUs (AMD EPYC).", "HSE06 single point with band energies (20 atoms, 32 k-points, bands at 1 k-point, spin-polarised): 63 s on 16 vCPUs (AMD EPYC).", "HSE06 single point (40 atoms, 6 k-points, spin-polarised, cell with vacuum): 49 min on 16 vCPUs (AMD EPYC).", "Together these used 20 vCPU-hours.", "These runs were for 3 cuts of its faces together."]}}